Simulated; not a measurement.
{"property": "XPS core-level shifts at a defect", "host": "Hf₀.₅Zr₀.₅O₂ in hafnia's polar orthorhombic form, with Hf and Zr in alternate (001) planes", "formula": "HfZrO4", "space_group": "Pc", "defect": "a vacancy of O next to a vacancy of O", "symbol": "v_O–v_O(-2)", "charge": -2, "series": ["Core-level shifts of the host's atoms around native defects in Hf₀.₅Zr₀.₅O₂ in hafnia's polar orthorhombic form, with Hf and Zr in alternate (001) planes"], "method": "Every value is calculated by DFT, and not measured, in the plane-wave PAW program VASP 6.6.1. The cell has 144 sites, on a lattice from r²SCAN in our DFT code, with one mean-value k-point, a cutoff of 410 eV and the PAW files Hf_sv_GW, O and Zr_sv. The start is the lowest state of this charge in an earlier search of many sites, shapes and spins, in r²SCAN and HSE06. Its relaxation is in the meta-GGA r²SCAN, as a closed shell. That state's bonds, charges and core levels are used to choose at most three atoms, within 5.5 Å of the defect. On that structure, r²SCAN, the screened hybrid HSE06 and the GGA PBEsol give each one's binding energy as the difference of two total energies (ΔSCF), without and with a whole core hole. Its electron leaves the cell, the valence electrons relax, and the atoms and the other core electrons are held. The hole has no spin, and there is no spin–orbit coupling. Such an energy holds a constant of the PAW file, so only its shift is given, from a reference in the same supercell. Our own code aligns each cell with the perfect one by its far atoms' core levels, and takes out the potential of a charged defect's images, as Kumagai and Oba's point charges (Phys. Rev. B 89, 195205) in the crystal's calculated static permittivity. Bader charges are from critic2, with the smooth valence density summed in the whole density's basins, so they can differ from all-electron ones. The warm-ups start from neutral atoms' density, which in a charged cell draws a harmless warning from VASP's mixer (BRMIX).", "definitions": "A positive shift is to a higher binding energy. It's that between two peaks of one sample, with one Fermi level, in the limit of few defects. A defect that moves the Fermi level also moves all the peaks together, which isn't counted. A charged defect's own potential is counted, with no screening by free carriers or by a nearby defect of the other sign. The initial-state part is from the Kohn–Sham core level in the ground state, and the screening part is the rest, which is negative where the electrons screen the hole better than at the reference. The final state is the one that an SCF with a closed shell reached, and there are no satellites, widths or intensities. Few atoms lie beside a dilute defect, so a shift doesn't show that its peak could be seen. A small v is a vacancy.", "lab_check": "This method missed its lab check, whose mark was a mean miss of 25%. On 36 shifts of a host's atom with one or two known bonds changed, r²SCAN's mean miss was 0.63 eV, or 56% of the measured shifts' mean size (59% in HSE06 and 52% in PBEsol). Of the 34 that were measured at 0.3 eV or more, it gave 33 the right sign and 1 almost no shift, but it gave the smaller shift of Si–H in silicon the wrong sign. All are lines of O, C, Si, Ge or As, so no metal's line was checked, and none was measured at a lone defect in a bulk crystal. They are of the same bond at a surface, at an interface or in a film, where its strain, screening and charge differ. Our shift was too large in 13 of the 14 where our defect was charged (mostly O–H), and too small in 15 of the 22 where it was neutral. On 6 shifts between two forms of a guest, mostly in heavily doped or implanted samples, r²SCAN's mean miss was 2.55 eV (89%), with every sign right. Most of that miss is from two shifts in SiO₂ between forms of opposite charge, which it made about 2.5 times too large.", "known_error": "In our tests in r²SCAN, a cell about twice as large moved 35 shifts at 16 charged defects by a mean 0.02 eV (1.5% of their mean size) and at most 0.08, and 12 shifts at 6 neutral ones by a mean 0.04 eV (6%) and at most 0.15, at a deep defect in silicon. A cutoff of 600 eV with harder PAW files for the light elements moved 20 shifts by a mean 0.01 eV (0.7%). Like atoms' core levels in the perfect cells differ by up to 0.04 eV, and mostly by under 0.01, so a shift of under 0.1 eV means little. Searching 61 defects again, with three times the random moves, found a lower state at 7 of their 183 stable charges (4%).", "notes": ["Any electrons in the empty site are counted in its neighbours' Bader charges, and can be shared out unevenly among like atoms, so only their sum is reliable.", "In our tests on a few gas molecules, this PAW file for Hf, with its frozen core, made Hf 4f shifts from the HfO₂ molecule's line about 0.3 eV (19%) larger than all-electron ΔSCF's in PySCF."], "lines": [{"line": "Hf 4f", "atom": "Hf3", "which": "the Hf whose bonds the defect changes most, or one of several such, which is on or near a site of its own, 1.9 Å from the nearest part of the defect", "neighbours_in_r²SCAN": "5 O at 2.09 to 2.31 Å", "Bader_charge_in_r²SCAN_e": 1.87, "against": "the line of Hf in the perfect crystal", "shift_eV": {"r²SCAN": -1.6, "HSE06": -1.66, "PBEsol": -1.37}, "agreement_between_methods": "The three methods agree on the sign. They span 0.29 eV, or 19% of their mean size.", "parts_in_r²SCAN_eV": {"initial_state": -0.65, "screening": -0.95}, "alignment_and_images_included_in_r²SCAN_eV": -0.33, "reference_sites_in_r²SCAN": [{"neighbours": "7 O at 2.04 to 2.25 Å", "Bader_charge_e": 2.66}]}, {"line": "O 1s", "atom": "O18", "which": "the O whose bonds the defect changes most, or one of several such, which is on or near a site of its own, 4.4 Å from the nearest part of the defect", "neighbours_in_r²SCAN": "2 Hf at 2.06 to 2.15 Å and 2 Zr at 2.06 to 2.82 Å", "Bader_charge_in_r²SCAN_e": -1.31, "against": "the line of O on the same kind of site in the perfect crystal", "shift_eV": {"r²SCAN": -0.64, "HSE06": -0.68, "PBEsol": -0.62}, "shift_from_the_mean_line_of_all_its_sites_eV": {"r²SCAN": -0.43, "HSE06": -0.44, "PBEsol": -0.4}, "agreement_between_methods": "The three methods agree on the sign. They span 0.06 eV, or 9% of their mean size.", "parts_in_r²SCAN_eV": {"initial_state": -0.62, "screening": -0.02}, "alignment_and_images_included_in_r²SCAN_eV": -0.29, "reference_sites_in_r²SCAN": [{"is_this_atom's": true, "share": 0.25, "neighbours": "2 Hf at 2.12 to 2.24 Å and 2 Zr at 2.15 to 2.26 Å", "Bader_charge_e": -1.34, "shift_from_the_mean_eV": 0.21}, {"share": 0.25, "neighbours": "2 Hf at 2.13 to 2.25 Å and 2 Zr at 2.13 to 2.26 Å", "Bader_charge_e": -1.34, "shift_from_the_mean_eV": 0.23}, {"share": 0.25, "neighbours": "2 Hf at 2.04 to 2.13 Å and 1 Zr at 2.17 Å", "Bader_charge_e": -1.32, "shift_from_the_mean_eV": -0.22}, {"share": 0.25, "neighbours": "2 Zr at 2.04 to 2.16 Å and 1 Hf at 2.13 Å", "Bader_charge_e": -1.32, "shift_from_the_mean_eV": -0.22}]}, {"line": "Zr 3d", "atom": "Zr1", "which": "the Zr whose bonds the defect changes most, or one of several such, which is on or near a site of its own, 1.7 Å from the nearest part of the defect", "neighbours_in_r²SCAN": "7 O at 2.05 to 2.82 Å", "Bader_charge_in_r²SCAN_e": 1.77, "against": "the line of Zr in the perfect crystal", "no_value": {"r²SCAN": "With the core hole, the far atoms feel about half of the usual charge or less, by a rough test of ours. So unless a filled defect level is only polarised, the valence band may have given the defect much of an electron, leaving a hole spread over the cell, whose energy this cell can't give."}}], "structure_in_r²SCAN": {"shape": "A 3-fold site of O is empty. A 4-fold site of O is empty. The two empty sites are 2.81 Å apart. Of the host's other atoms, these have drawn together: Zr–O from 3.23 to 2.48 Å. The empty site of O is of kind 3 of 4, which has 2 Hf at 2.04 to 2.13 Å and 1 Zr at 2.17 Å in the perfect crystal. The empty site of O is of kind 2 of 4, which has 2 Hf at 2.13 to 2.25 Å and 2 Zr at 2.13 to 2.26 Å in the perfect crystal.", "largest_force_eV_per_Å": 0.03, "triplet_above_the_closed_shell_at_this_structure_and_k_point_eV": 0.63, "nearest_and_most_shifted_atoms": {"columns": "atom, x, y and z (Å from the defect's middle), Bader charge (e), and initial-state shift (eV; Hf 4f, O 1s and Zr 3d) from its own site in the perfect crystal, or for one of the defect's own atoms from its reference", "rows": ["Zr1 0.929 -1.985 -1.202 +1.77 -1.18", "Zr2 -1.548 0.358 -1.413 +2.09 -1.07", "Hf3 1.185 0.266 0.996 +1.87 -0.65", "Hf4 -1.425 2.699 0.936 +2.11 -0.65", "Hf5 -1.393 -2.351 1.071 +2.30 -0.51", "Zr6 0.887 2.659 -1.491 +2.39 -0.73", "O7 -0.333 -3.591 -0.252 -1.37 -0.19", "O8 -0.191 1.317 2.159 -1.37 -0.10", "O9 2.734 -0.862 0.073 -1.37 +0.35", "O10 0.333 3.685 0.296 -1.34 -0.09", "O11 -0.104 1.319 -2.803 -1.37 -0.19", "O12 2.270 1.665 -0.244 -1.37 -0.21", "O13 -2.959 1.708 -0.249 -1.35 -0.16", "O14 -2.205 -0.627 0.379 -1.35 -0.07", "O15 -0.821 -1.388 -2.250 -1.33 -0.30", "O16 -0.923 -1.384 2.877 -1.34 -0.12", "O17 -0.168 -3.777 -2.825 -1.33 -0.68", "O18 2.620 -3.464 -2.901 -1.31 -0.62"]}, "primitive_cell_Å": ["0.0000 5.0511 0.0000", "-0.0077 0.0000 5.0781", "5.2654 0.0000 -0.0080"], "supercell_matrix": [[-2, 1, -1], [1, -2, -1], [-1, -2, 1]], "nearest_image_Å": 12.5}, "run_times": ["r²SCAN relaxation in VASP, with core levels and a triplet's single point (142 atoms): 879 s on 16 vCPUs (AMD EPYC).", "r²SCAN relaxation of the perfect cell in VASP, with core levels (144 atoms): 748 s on 16 vCPUs (AMD EPYC).", "r²SCAN single point in VASP, and its Bader charges in critic2, 2 runs (142 to 144 atoms): 243 to 338 s each on 16 vCPUs (AMD EPYC).", "r²SCAN single points without a core hole and with each, in VASP, from a semilocal warm-up, 4 runs (142 to 144 atoms): 438 to 1,202 s each on 16 vCPUs (AMD EPYC, Intel Xeon).", "HSE06 single point without a core hole, in VASP, from a semilocal warm-up, 2 runs (142 to 144 atoms): 1,276 to 1,328 s each on 16 vCPUs (AMD EPYC).", "HSE06 single point with a core hole, in VASP, from a semilocal warm-up, 7 runs (142 to 144 atoms): 953 to 1,728 s each on 16 vCPUs (AMD EPYC, Intel Xeon).", "PBEsol single points without a core hole and with each, in VASP, from a semilocal warm-up, 3 runs (142 to 144 atoms): 208 to 640 s each on 16 vCPUs (AMD EPYC).", "PBEsol single point without a core hole, in VASP, from a semilocal warm-up (144 atoms): 122 s on 16 vCPUs (AMD EPYC)."]}